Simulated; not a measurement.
{"material": "amorphous B₅₈Si₂₄Y₁₈ oxide", "nominal_atomic_percent": {"B": 22.14, "O": 61.83, "Si": 9.16, "Y": 6.87}, "how_its_cells_were_made": "The learned potential PET-MAD-S 1.6 cooled 6 melts of about 100 atoms (starting temperature 3900 to 4300 K) at 110 to 120 K/ps, with its pressure corrected to DFT's, to 45% of their starting temperature, and then to 300 K in a few ps. VASP, in r²SCAN+rVV10 without spin, then relaxed each glass's atoms and volume at 0 K. Springs kept the hot anions from pairing. So fast a quench leaves more disorder than a real glass has, and the composition may really crystallise or unmix.", "cell": "Number 3 of 6. One cell's values scatter about the glass's.", "atoms_in_the_cell": {"B": 23, "O": 63, "Si": 9, "Y": 7}, "structure": {"method": "A learned potential's quench, last relaxed in r²SCAN+rVV10 by our DFT code.", "cubic_cell_side_angstrom": 10.635, "positions_angstrom": {"B": [[2.06, 2.96, 3.61], [3.91, 4.63, 1.52], [4.13, 1.71, 3.81], [6.25, 0.96, 1.42], [6.41, 7.37, 10.08], [2.07, 4.59, 10.41], [9.9, 7.43, 5.66], [5.26, 7.6, 8.02], [2.51, 10.18, 0.39], [8.32, 3.41, 8.55], [1.83, 8.85, 2.37], [9.67, 10.6, 8.46], [10.39, 1.68, 6.75], [9.21, 9.85, 2.29], [0.27, 4.27, 3.84], [7.52, 4.06, 6.45], [9.49, 0.61, 0.34], [8.5, 1.51, 2.56], [9.17, 2.84, 4.81], [5.36, 1.41, 9.89], [7.42, 0.95, 8.61], [1.5, 6.8, 6.53], [9.88, 8.03, 8.04]], "O": [[6.42, 0.58, 9.42], [1.2, 3.48, 9.98], [7.79, 3.33, 5.36], [3.33, 4.28, 0.32], [6.34, 10.23, 1.45], [8.09, 4.57, 1.69], [0.45, 2.73, 7.28], [4.39, 6.71, 8.69], [9.46, 9.96, 0.9], [7.34, 8.76, 4.57], [0.84, 3.22, 2.99], [6.54, 7.77, 8.76], [9.61, 1.75, 5.63], [3.96, 5.47, 5.72], [9.7, 0.8, 9.67], [9.11, 3.68, 9.59], [6.19, 4.42, 6.73], [4.5, 1.93, 9.01], [10.32, 6.89, 8.57], [0.62, 7.41, 5.69], [3.3, 0.58, 6.93], [4.73, 8.6, 2.74], [9.27, 8.07, 6.77], [4.72, 8.95, 7.83], [9.16, 6.92, 4.68], [2.94, 2.06, 3.16], [8.85, 2.59, 3.41], [4.12, 9.11, 5.36], [5.37, 1.61, 0.6], [7.15, 6.33, 10.52], [4.89, 2.55, 4.54], [7.52, 7.02, 2.45], [8.45, 4.31, 7.46], [1.54, 9.67, 1.31], [10.55, 0.48, 7.46], [1.46, 7.55, 2.15], [10.04, 4.02, 4.82], [7.51, 2.32, 8.28], [5.79, 0.2, 6.49], [3.16, 5.44, 2.45], [0.58, 5.52, 3.38], [9.57, 6.41, 0.77], [2.05, 0.27, 10.03], [9.43, 8.62, 2.81], [8.23, 0.01, 8.0], [2.23, 7.89, 10.01], [4.49, 0.4, 3.63], [3.83, 9.95, 0.67], [9.27, 1.68, 1.19], [2.13, 5.44, 9.17], [1.2, 5.33, 0.8], [5.11, 4.25, 1.89], [8.81, 0.23, 3.05], [5.78, 7.11, 6.68], [6.34, 5.64, 4.48], [7.07, 1.72, 2.21], [3.21, 3.38, 7.16], [9.98, 9.18, 8.8], [2.37, 9.31, 3.51], [2.25, 7.46, 7.42], [1.5, 5.39, 6.51], [5.56, 8.0, 0.3], [2.21, 3.69, 4.74]], "Si": [[2.8, 6.92, 8.9], [8.05, 6.11, 1.21], [4.34, 10.03, 6.7], [2.78, 4.43, 6.05], [5.11, 9.17, 1.26], [3.95, 9.52, 3.82], [1.66, 5.94, 2.24], [8.23, 7.83, 3.66], [5.55, 5.74, 5.83]], "Y": [[2.19, 1.75, 8.55], [0.16, 4.64, 8.29], [10.04, 3.8, 0.97], [5.1, 2.27, 6.82], [0.19, 8.03, 0.06], [6.62, 3.83, 3.26], [7.1, 9.04, 6.64]]}}, "density": {"method": "The volume that VASP's r²SCAN+rVV10 gave after the learned potential's quench.", "known_error": "It was 4% from the measured density (root mean square) in 45 oxide glasses and dense films.", "g_per_cm3": 2.94}, "thermal_conductivity": {"method": "Calculated by the harmonic theory of Allen and Feldman, in r²SCAN+rVV10 without spin, by our plane-wave PAW DFT code. That relaxed the cell's atoms again at its volume, to 0.003 eV/Å, and found its force constants by perturbation theory, at 500 eV and Γ. They were interpolated to 4×4×4 wavevectors, with the long-ranged forces of the Born charges. A mode's diffusivity sums its couplings to the others by the heat flux, and we gave that sum's delta function a Gaussian's standard deviation of 1.7 meV, which is four spacings of the lower half of the modes. The modes have Bose–Einstein statistics, and the structure is frozen at every temperature. Anharmonicity, the long free paths of sound waves, any electrons' heat and a film's interfaces are left out.", "known_error": "It usually reads low, and it failed its check on films. For about 55 bulk oxide glasses at room temperature, it gave a median 0.8 of the measured value, and 0.65 to 1.1 for eight in ten. About a quarter of those were measured as diffusivities, which we multiplied by our own heat capacities. For 19 oxide and nitride films the median was 0.8 too, but that range was 0.5 to 1.6, and it predicted the changes between one laboratory's films no better than assuming none. In–Zn and In–Ga–Zn oxides read 0.45 to 0.75, and no oxide of Hf or Zr could be checked. Other temperatures are nearly unchecked, and the cold values can be much lower still, as Si₃N₄'s was at 100 K.", "at_300_k_w_per_m_k": 0.703, "along_x_y_and_z_at_300_k_w_per_m_k": [0.615, 0.643, 0.851], "by_temperature_w_per_m_k": {"100 K": 0.361, "150 K": 0.485, "200 K": 0.576, "250 K": 0.647, "300 K": 0.703, "400 K": 0.788, "500 K": 0.846, "600 K": 0.887}}, "dielectric_response": {"method": "Perturbation theory in r²SCAN+rVV10 by our DFT code, on a shifted 2×2×2 mesh, with the ions' part from the harmonic modes at Γ. One soft mode can dominate that part in a cell.", "known_error": "These weren't themselves checked against measurements. In 356 oxide cells both constants were a median 2% above those of a method in VASP, whose static constant erred by about 25% against measured oxides. That one was 1.6 to 1.8 times too high for five of nine films with much La or Zr, and only 0.4 to 0.6 of the four highest measured constants, those of Nb₂O₅, SrTa₂O₆, LaLuO₃ and a bismuth borate.", "electronic_dielectric_constant": 2.64, "static_dielectric_constant": 6.38, "mean_born_charges_e": {"B": 2.34, "O": -1.73, "Si": 3.29, "Y": 3.67}}, "run_times": ["r²SCAN+rVV10 relaxation, perturbation theory with a field and Allen–Feldman sums in our DFT code (102 atoms): 405 s on 16 vCPUs (AMD EPYC)."]}